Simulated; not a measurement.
{"formula": "MgNiCo3O8", "space_group": "R-3m", "property": "phonon spectrum", "method": {"name": "harmonic phonons by finite displacements in r²SCAN+U", "program": "The DFT code for the forces and phonopy 4.13 for the interpolation, with our own scripts for the force constants and sums", "known_error": "In our tests of r²SCAN on magnetic insulators, mostly with a U, the highest optical frequency at Γ, without any longitudinal shift, was typically 1% from the measured one and at worst 35% (17 crystals), and the entropy, which lacks the spins' part, up to 22% too low (4)."}, "notes": ["The force constants are from frozen waves at 4 distinct wavevectors, on a superlattice that is at least 11 Å across.", "The LO–TO splitting is from Born charges and ε∞ found by perturbation theory with PBEsol+U, on the crystal as relaxed in PBEsol+U, with a U of 3.32 eV on Co and 6.2 eV on Ni, so the longitudinal modes and the highest frequency are less sure than the rest.", "The optical frequencies at Γ are without the shift of the longitudinal modes.", "The sums over the modes are given whether or not the crystal survives to each temperature, and leave out anharmonicity, thermal expansion and the spins' part.", "The forces are those of its calculated ferrimagnetic order at 0 K.", "An instability between the calculated wavevectors could be missed, as could a weak one to a uniform strain.", "The Debye temperature is that of a Debye spectrum with the same mean frequency, and can lie far from the usual one, which rests on the sound waves.", "The dispersion's lines are in the reciprocal axes of the conventional cell, and run from Γ up to the wave that doubles the primitive cell. A point with * is interpolated, which is least sure for the lowest branches, and can make a real mode imaginary. At ζ = 0 the longitudinal modes have their shift for that direction.", "Wavevectors q are in the reciprocal axes of the conventional cell.", "The remaining notes are on the crystal's structure and ground state.", "In our tests on oxides, the gap in r²SCAN with a U missed measured ones by 0.5 eV on average, and was about as often too wide as too narrow.", "r²SCAN+U can choose the wrong magnetic order, or give one to a crystal that really has none."], "caution": "The crystal's structure or ground state is in some doubt; see the notes after the results.", "values": {"has_imaginary_modes": false, "highest_frequency_cm-1": 674, "optical_frequencies_at_gamma_cm-1": [173, 173, 193, 203, 203, 267, 273, 273, 279, 315, 315, 395, 409, 409, 424, 424, 446, 446, 489, 489, 511, 511, 516, 527, 527, 555, 565, 565, 569, 569, 588, 597, 626, 631, 639, 639], "highest_longitudinal_frequency_at_gamma_cm-1": 672, "frequencies_at_zone_boundary_cm-1": {"q = (0, 0, 3/2)": [68, 68, 135, 181, 181, 205, 228, 228, 256, 256, 262, 281, 312, 312, 395, 405, 405, 437, 437, 439, 458, 504, 504, 507, 511, 511, 523, 523, 560, 560, 562, 562, 585, 590, 601, 626, 630, 630, 648], "q = (0, 1/2, 1)": [88, 142, 149, 163, 187, 197, 216, 222, 236, 245, 296, 297, 315, 326, 329, 375, 408, 424, 426, 470, 478, 496, 502, 504, 525, 527, 545, 558, 560, 563, 563, 572, 576, 594, 595, 605, 623, 623, 653], "q = (1/2, 0, 1/2)": [96, 133, 148, 160, 178, 183, 189, 206, 244, 268, 273, 297, 320, 324, 358, 367, 405, 426, 439, 460, 466, 499, 506, 512, 521, 527, 536, 538, 543, 566, 574, 574, 581, 585, 592, 606, 615, 654, 674]}, "dispersion_cm-1": {"(ζ, 0, 0)": {"ζ = 0": [0, 0, 0, 173, 174, 193, 203, 203, 267, 273, 273, 279, 315, 315, 395, 409, 409, 424, 424, 446, 446, 489, 489, 511, 512, 516, 527, 555, 565, 565, 567, 569, 588, 597, 625, 626, 631, 639, 672], "ζ = 3/4*": [96, 103, 141, 167, 173, 199, 200, 219, 246, 262, 282, 287, 311, 323, 370, 397, 400, 431, 441, 442, 464, 499, 502, 504, 516, 520, 541, 545, 551, 552, 571, 573, 586, 601, 610, 611, 612, 633, 655], "ζ = 3/2": [88, 142, 149, 163, 187, 197, 216, 222, 236, 245, 296, 297, 315, 326, 329, 375, 408, 424, 426, 470, 478, 496, 502, 504, 525, 527, 545, 558, 560, 563, 563, 572, 576, 594, 595, 605, 623, 623, 653]}, "(ζ, ζ, 0)": {"ζ = 0": [0, 0, 0, 173, 174, 193, 203, 203, 267, 273, 273, 279, 315, 315, 395, 409, 409, 424, 424, 446, 446, 489, 489, 511, 512, 516, 527, 555, 565, 565, 567, 569, 588, 597, 625, 626, 631, 639, 672], "ζ = 1/3*": [106, 144, 149, 179, 192, 195, 203, 215, 217, 237, 263, 306, 316, 341, 352, 354, 415, 418, 444, 471, 478, 486, 502, 517, 520, 529, 532, 535, 555, 562, 574, 583, 585, 591, 596, 598, 620, 633, 658], "ζ = 1/2": [88, 142, 149, 163, 187, 197, 216, 222, 236, 245, 296, 297, 315, 326, 329, 375, 408, 424, 426, 470, 478, 496, 502, 504, 525, 527, 545, 558, 560, 563, 563, 572, 576, 594, 595, 605, 623, 623, 653]}, "(0, 0, ζ)": {"ζ = 0": [0, 0, 0, 173, 173, 193, 203, 203, 267, 273, 273, 299, 315, 315, 395, 409, 409, 424, 424, 446, 453, 489, 489, 511, 511, 516, 527, 527, 565, 565, 569, 569, 588, 592, 598, 626, 639, 639, 644], "ζ = 3/4*": [48, 48, 92, 177, 177, 197, 214, 214, 265, 266, 266, 292, 314, 314, 395, 407, 407, 431, 431, 446, 452, 496, 496, 512, 512, 512, 525, 525, 563, 563, 566, 566, 584, 594, 599, 627, 635, 635, 646], "ζ = 3/2": [68, 68, 135, 181, 181, 205, 228, 228, 256, 256, 262, 281, 312, 312, 395, 405, 405, 437, 437, 439, 458, 504, 504, 507, 511, 511, 523, 523, 560, 560, 562, 562, 585, 590, 601, 626, 630, 630, 648]}}, "density_of_states": {"bin_width_cm-1": 40, "percent_of_modes": [0, 1, 3, 3, 8, 5, 6, 6, 3, 5, 7, 6, 10, 12, 12, 9, 3]}, "mean_frequency_cm-1": 414, "mean_frequency_by_element_cm-1": {"Mg": 340, "Ni": 219, "Co": 349, "O": 472}, "debye_temperature_of_the_mean_frequency_K": 794, "widest_gap_cm-1": 0, "zero_point_energy_meV_per_atom": 76.9, "vibrational_free_energy_meV_per_atom": {"50 K": 77, "100 K": 76, "200 K": 70, "298 K": 59, "600 K": -12, "1000 K": -160}, "vibrational_entropy_J_per_K_mol_atoms": {"50 K": 0.5, "100 K": 2.6, "200 K": 8.6, "298 K": 14.7, "600 K": 29.2, "1000 K": 41.2}, "isochoric_heat_capacity_J_per_K_mol_atoms": {"50 K": 1.4, "100 K": 5.1, "200 K": 12.9, "298 K": 17.8, "600 K": 22.7, "1000 K": 24.1}, "isochoric_specific_heat_at_298_K_J_per_g_K": 0.595, "mean_on_site_force_constant_N_per_m": {"Mg": 192, "Ni": 191, "Co": 527, "O": 229}, "rms_displacement_along_one_axis_at_298_K_Å": {"Mg": 0.078, "Ni": 0.068, "Co": 0.059, "O": 0.074}, "rms_displacement_along_one_axis_at_0_K_Å": {"Mg": 0.05, "Ni": 0.039, "Co": 0.034, "O": 0.052}, "rms_displacement_by_axis_at_298_K_Å": {"Mg": {"c": 0.103, "perpendicular to c": 0.062}, "Ni": {"c": 0.06, "perpendicular to c": 0.072}, "Co": {"c": 0.068, "perpendicular to c": 0.054}, "O": {"c": 0.078, "perpendicular to c": 0.073}}}, "structure": {"cell": {"a": 5.721, "c": 14.295}, "sites": [["Mg", "3a", 0, 0, 0], ["Ni", "3b", 0, 0, 0.5], ["Co", "9e", 0.5, 0, 0], ["O", "6c", 0, 0, 0.2665], ["O", "18h", 0.1535, 0.8465, 0.5978]], "relaxed_in": "r²SCAN+U (U = 2.4 eV on Ni and 2.3 eV on Co)", "starting_structure": "a calculated one from the Materials Project"}, "ground_state": {"method": "r²SCAN+U", "program": "dft", "energy_above_hull_meV_per_atom": 111, "magnetic_order": "ferrimagnetic"}, "notes_on_the_results": {"notes": ["The zone's boundary is listed only where a wave doubles the cell. The softest mode there has 57% of its kinetic energy on Co and 37% on O, and moves the atoms mostly perpendicular to c.", "The spectrum has no gap wider than 6 cm⁻¹.", "The remaining notes are on the crystal's structure and ground state.", "Another structure of this formula, one from the Materials Project in space group R3m, lies 31 meV per atom below the crystal."]}, "run_times": {"this_property": ["r²SCAN+U single point (13 atoms, 6×6×6 k-mesh, spin-polarised): 26 s on 4 vCPUs (Intel Xeon).", "r²SCAN+U single point, 45 runs (spin-polarised): from 27 s (13 atoms, 6×6×6 k-mesh) to 3.0 min (26 atoms, 108 k-points) on 16 vCPUs, summing to 55 min.", "PBEsol+U single point, 5 runs (13 atoms, spin-polarised): from 11 s (50 k-points, light settings) to 32 s (7×7×7 k-mesh) on 4 vCPUs (Intel Xeon), summing to 88 s.", "PBEsol+U search for the lowest filling of the orbitals, 2 runs (13 atoms, 16 k-points, spin-polarised, light settings): 8 to 66 s each on 4 vCPUs (Intel Xeon).", "PBEsol+U relaxation (13 atoms, 4×4×4 k-mesh, spin-polarised, 6 steps): 34 s on 4 vCPUs (Intel Xeon).", "PBEsol+U single point with band energies (13 atoms, 7×7×7 k-mesh, bands at 64 k-points, spin-polarised): 16 s on 16 vCPUs (AMD EPYC).", "PBEsol+U single point with band energies, 2 runs (13 atoms, 7×7×7 k-mesh, spin-polarised): 33 s (bands at 26 k-points) and 39 s (bands at 53 k-points) on 4 vCPUs (Intel Xeon).", "PBEsol+U DFPT permittivity and Born charges with their ground state (13 atoms, 6×6×6 k-mesh, further k-points of its own for the field's response, spin-polarised): 51 s on 16 vCPUs (AMD EPYC).", "phonopy, phonon spectrum and thermal properties from given force constants (13 atoms): 13 s on 4 vCPUs (Intel Xeon).", "phonopy, phonon density of states from given force constants (13 atoms): 6 s on 4 vCPUs (Intel Xeon).", "phonopy, phonon dispersion from given force constants (13 atoms): 2 s on 4 vCPUs (Intel Xeon).", "Together these used 15 vCPU-hours."]}}